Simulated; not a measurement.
{"formula": "CaAg2Sn3", "space_group": "Immm", "property": "plasma frequency and Fermi velocity", "method": {"name": "r²SCAN", "program": "The DFT code and BoltzTraP2 26.3.1", "known_error": "In our tests on 28 metals, its plasma frequencies missed the measured ones by 13% in the median and were mostly too high, most of all in the magnets Fe and FeSn, at 1.7 and 2.6 times the measured."}, "notes": ["BoltzTraP2 interpolated the bands from 2349 irreducible k-points. The sums over the Fermi surface are at 300 K, without spin–orbit coupling. The plasma frequency is Drude's, unscreened. All electrons are taken to have one mean free path λ, which isn't calculated. Correlations that make electrons heavier are left out.", "The remaining notes are on the crystal's structure and ground state.", "r²SCAN puts grey tin, the reference for Sn, about 0.1 eV per atom too far below white tin, the metal (against the real difference in Mehl et al., arXiv:2010.07168). So a metal's formation energy can be about 0.1 eV too high for each Sn atom, as our fit to measured intermetallics also finds, with a wide scatter. That changes its energy above the hull only where elemental Sn is a competing phase."], "structure": {"cell": {"a": 4.568, "b": 8.916, "c": 14.403}, "sites": [["Ca", "4i", 0, 0, 0.3696], ["Ag", "4g", 0, 0.3464, 0], ["Ag", "4j", 0.5, 0, 0.1921], ["Sn", "4h", 0, 0.3387, 0.5], ["Sn", "8l", 0, 0.215, 0.1789]], "relaxed_in": "r²SCAN", "starting_structure": "a calculated one from the Alexandria database"}, "values": {"plasma_frequency_eV": 4.55, "rms_fermi_velocity_1e5_m_per_s": 7.08, "resistivity_times_mean_free_path_1e-16_ohm_m2": 18.7, "lowest_plasma_frequency_eV": 3.41, "highest_plasma_frequency_eV": 5.06, "resistivity_times_mean_free_path_along_best_axis_1e-16_ohm_m2": 15.8, "resistivity_times_mean_free_path_along_worst_axis_1e-16_ohm_m2": 29.1}, "ground_state": {"method": "r²SCAN", "program": "dft", "energy_above_hull_meV_per_atom": 111, "magnetic_order": "none"}, "notes_on_the_results": {"notes": ["The plasma frequency is 5.06 eV along c, 4.99 along a and 3.41 along b, with a root mean square of 4.55. On their own k-mesh, these sums have 0.39 states per eV and atom at the Fermi level.", "The resistivity times λ is 15.8 × 10⁻¹⁶ Ω m² along c, 16.0 along a and 29.1 along b, with a harmonic mean of 18.7."]}, "run_times": {"this_property": ["r²SCAN single point with band energies, 10 runs (12 atoms, 144 k-points): from 15 s (bands at 58 k-points) to 2.1 min (bands at 1,174 k-points) on 16 vCPUs (Intel Xeon), summing to 9.3 min.", "BoltzTraP2, band interpolation and Boltzmann transport, 5 runs (12 atoms, 7 bands): from 4 s (58 irreducible k-points) to 33 s (2,349 irreducible k-points) on 4 vCPUs (AMD EPYC), summing to 57 s.", "Together these used 2.5 vCPU-hours."]}}